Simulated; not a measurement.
{"formula": "MgTe", "space_group": "P6_3/mmc", "property": "point defect", "of": {"defect": "Cu on Mg's site"}, "method": {"name": "r²SCAN+rVV10 supercell at one k-point, searched from several starting structures in PBEsol, corrected for its size, and set against HSE06's band edges", "program": "VASP 6.6.1, with our DFT code for the band edges and the permittivity, and pydefect 0.10.1 for the correction", "known_error": "Twenty-four acceptors' levels were 0.26 eV from measured ones on average, and mostly too deep, and localised holes were up to 0.8 eV too deep; formation energies were 0.5 eV off for Schottky and Frenkel pairs, nearly all in halides, and a like calculation of neutral oxygen vacancies was 0.8 eV off."}, "notes": ["Charges from +3 to −3 were calculated, in a supercell of 48 atoms whose images lie 10.8 Å apart. There, at one mean-value k-point, away from Γ, VASP relaxed 21 defect structures with PBEsol, and then, with r²SCAN+rVV10, the best at each charge that the defect held. A relaxation stops, often at its first step in the second functional, once it is predicted to gain under 4 meV more in the first or 8 meV in the second, and that gain is counted. One that runs out of steps may have up to 50 meV left. The size correction (after Kumagai and Oba) uses a static permittivity of 16.5 to 19.9 by axis.", "Where Cu has a partly filled d or f shell, its levels are less sure, since r²SCAN misplaces such a shell.", "Only the nearest neighbours are listed, so longer bonds may be left out.", "The remaining notes are on the crystal's structure and ground state.", "The gap in r²SCAN+rVV10 is typically 20 to 30% too narrow, by our tests.", "With spin–orbit coupling a gap in r²SCAN+rVV10 is usually too narrow, so it needn't be nearer the real one than the gap without."], "caution": "Some of these results are doubtful; see the notes after them.", "values": {"host_band_gap_eV": 1.51, "stable_charges": [0, -1], "further_charges_may_be_stable": true, "transition_levels": [{"charges": "0/-1", "above_valence_band_eV": 0.69, "below_conduction_band_eV": 0.82, "kind": "hole localised at the defect"}], "formation_energy_with_fermi_level_at_valence_band_top_eV": {"0": 0.97, "-1": 1.66}, "formation_energy_with_fermi_level_in_mid_gap_eV": 0.9, "growth_for_these_energies": {"favours_the_defect": "most", "chemical_potentials_from_elements_at_0_K_eV": {"Cu": -0.03, "Mg": -1.88}, "in_equilibrium_with": ["solid MgTe₂ from the Materials Project", "solid Cu₇Te₄ from OQMD"]}, "unpaired_electrons": {"0": 1, "-1": 0}, "capture_of_a_carrier": {"charge_before": 0, "captures": "electron", "zero_phonon_line_eV": 0.82, "relaxation_energy_eV": 0.26, "mean_phonon_energy_meV": 19, "huang_rhys_factor": 13.8, "classical_barrier_to_nonradiative_capture_eV": 0.3, "emission_peak_if_radiative_eV": 0.56, "emission_width_at_300_K_eV": 0.28}}, "structure": {"cell": {"a": 4.191, "c": 6.839}, "sites": [["Mg", "2a", 0, 0, 0], ["Te", "2c", "1/3", "2/3", 0.25]], "relaxed_in": "r²SCAN+rVV10", "starting_structure": "a calculated one from the Open Quantum Materials Database"}, "ground_state": {"method": "r²SCAN+rVV10", "program": "our DFT code", "energy_above_hull_meV_per_atom": 23, "magnetic_order": "none"}, "notes_on_the_results": {"notes": ["Aligned by the mean electrostatic potential, HSE06's valence-band top lies 0.25 eV below r²SCAN+rVV10's, and its conduction-band bottom 0.09 eV below r²SCAN+rVV10's, whose gap is 1.34 eV with the supercell's settings. These values leave out spin–orbit coupling, which narrows the ground state's gap by 0.25 eV. Unless it is said below, a deep level stays put while those edges move, so its depth changes by that edge's shift.", "At the level (0/−1) the hole is localised on a single Cu (one with 6 Te neighbours). Its energy is taken from the orbital that it empties, in the distorted cell with that orbital filled, since r²SCAN would spread it out, and moves with the valence-band top from r²SCAN to HSE06. It isn't known whether the defect can turn positive, since no starting structure put a second hole into the first one's distortion.", "At a charge of −1, it has 6 Te at 2.92 to 2.99 Å and 2 Mg at 3.31 Å, where Mg had 6 Te at 2.96 Å and 2 Mg at 3.42 Å. At a charge of 0 the defect has the localised hole. 59% of its orbital is on one Cu, with 29% in all on four Te nearby. The Cu's 6 bonds to Te, of 2.92 to 2.99 Å, change by between −0.12 and +0.07 Å.", "At a charge of 0 the defect can capture an electron from the conduction-band bottom, which frees 0.82 eV. The atoms then move, by 3.0 amu^½ Å in mass-weighted distance, and give 0.26 eV to phonons, so the emission peaks at 0.56 eV. Of that relaxation, 0.13 eV is the correction for the cell's size, mostly for the ions' polarisation beyond it. The motion and its forces are only those within the cell. By the forces that set off that motion, the phonons' mean energy is 19 meV, and so the Huang–Rhys factor is 14. That makes the band 0.16 eV wide at half its height in the cold, and 0.28 eV at 300 K. The two states' parabolas cross 0.30 eV up, which is the classical barrier to capture without light. Any error in HSE06's gap passes into these energies. Stiff modes rule the phonons' mean energy, so the Huang–Rhys factor is a lower bound. In our tests in GaN, this method's emission peaks were 0.15 to 0.9 eV too low.", "These further numbers aren't settled. A state at a charge of +1 isn't counted, since this method can't put a further, loosely held hole on the same footing as the trapped first one. If it is counted, then by r²SCAN+rVV10's own states, at +3, +2, +1, 0 and −1, without the trapped one, (+1/0) lies 0.17 eV above the valence-band top.", "The remaining notes are on the crystal's structure and ground state.", "The crystal lies 23 meV per atom above another structure of this formula, a measured one (COD 1538744) in space group P6_3mc."]}, "run_times": {"this_property": ["Our DFT code, r²SCAN single point, 2 runs (4 atoms): 4 s (144 k-points) and 6 s (486 k-points) on 4 vCPUs (AMD EPYC).", "Our DFT code, r²SCAN single point with band energies, 3 runs (4 atoms): from 3 s (144 k-points, bands at 21 k-points) to 7 s (144 k-points, bands at 65 k-points) on 4 vCPUs (AMD EPYC), summing to 15 s.", "Our DFT code, HSE06 single point with band energies (4 atoms, 196 k-points, bands at 2 k-points): 23 s on 16 vCPUs (AMD EPYC).", "Our DFT code, r²SCAN DFPT Γ-point phonons, permittivity and Born charges with their ground state (4 atoms, 196 k-points, 600-point k-mesh for the density and further k-points of its own for the field's response): 49 s on 4 vCPUs (AMD EPYC).", "pydefect, finite-size charge corrections, 30 runs: 2 to 3 s each on 4 vCPUs, summing to 65 s.", "Its runs, timed or not, include those on the perfect crystal, and any on an element, but not those behind its hull of competing phases."]}}